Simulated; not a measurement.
{"formula": "KVF6", "space_group": "R-3", "property": "spin–orbit splittings at the band edges", "method": {"name": "r²SCAN with spin–orbit coupling", "program": "dft", "known_error": "In our tests on 11 semiconductors with no atom heavier than tellurium, r²SCAN's split-off energies were typically 5% under the measured ones (in Carrier and Wei, arXiv:cond-mat/0403409), while its gaps are usually too narrow, and its spin splittings have had only one test against measurement (Sakano et al., arXiv:1205.3005)."}, "notes": ["The bands, and so the gap, were made self-consistent with spin–orbit coupling, with no atom moved.", "The crystal has an inversion, which with time reversal keeps every level twofold, so no band's spins are split.", "Coordinates of k are in the reciprocal axes of the conventional cell.", "The remaining notes are on the crystal's structure and ground state.", "The gap of a halide in r²SCAN is typically 25 to 35% too narrow, by our tests."], "caution": "Some of these results are doubtful; see the notes after them.", "values": {"r²SCAN_gap_without_the_coupling_eV": 3.53, "r²SCAN_gap_with_the_coupling_eV": 3.52, "valence_top_at": "Γ", "conduction_bottom_at": "zone-boundary point k = (0.5, 0.5, 0)", "valence_spin_splitting_meV": 0, "valence_spin_splitting_coefficient_α_eV_Å": 0, "conduction_spin_splitting_meV": 0, "conduction_spin_splitting_coefficient_α_eV_Å": 0}, "structure": {"cell": {"a": 7.319, "c": 7.202}, "sites": [["K", "3a", 0, 0, 0], ["V", "3b", 0, 0, 0.5], ["F", "18f", 0.0702, 0.2228, 0.6449]], "relaxed_in": "r²SCAN", "starting_structure": "a calculated one from the Open Quantum Materials Database"}, "ground_state": {"method": "r²SCAN", "program": "dft", "energy_above_hull_meV_per_atom": 0, "magnetic_order": "none"}, "notes_on_the_results": {"notes": ["Without the coupling, the conduction edge at the zone-boundary point k = (0.5, 0.5, 0) has three levels within 208 meV. With it, the second pair of levels there lies 67 meV higher than the first, and the third 217 meV higher. The closest fit to one threefold level has a split-off energy of 51 meV. That doesn't count as a value, since unrelated levels can fit an energy so far under their spread by chance.", "Without the coupling, the valence edge isn't a threefold level that lies clear of the other bands, so it gets no split-off energy."]}, "run_times": {"this_property": ["r²SCAN+SOC single point with band energies (8 atoms, 100 k-points, with a search for the band edges over many further k-points): 14 s on 16 vCPUs (Intel Xeon)."]}}